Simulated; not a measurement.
{"formula": "Sr5FeMo4O15", "space_group": "P1", "property": "refractive index and optical absorption", "method": {"name": "r²SCAN+U by independent particles, moved to HSE06's gap, without excitons, local fields, phonons or spin–orbit coupling", "program": "dft", "known_error": "We have no test on magnets, and in our tests on 54 other crystals with direct gaps over 1.2 eV, it missed the refractive index measured below the gap by 3% on average."}, "notes": ["Those differ slightly, which adds to the error of any difference between the runs, and can by itself fail a check.", "In a magnet one shift for all transitions is crude, and those within an ion's own shell, which colour many such crystals, are missing.", "The onsets share the error of HSE06's gap. In our tests on 44 magnetic insulators of 3d metals, HSE06 missed the measured gap, mostly an edge of absorption, by 0.7 eV on average, and was usually too wide.", "The remaining notes are on the crystal's structure and ground state.", "The gap in r²SCAN+U may be too narrow, but a U on Mo or W can also open a gap in a crystal that is really a metal.", "r²SCAN+U can choose the wrong magnetic order, or give one to a crystal that really has none.", "With a U, an order of the d orbitals can distort a crystal far more than it really does."], "caution": "Some of these results are doubtful; see the notes after them.", "values": {"refractive_index_at_long_wavelengths": 2.67, "electronic_permittivity": 7.14, "refractive_index_at_589_nm": 2.73, "refractive_index_at_589_nm_by_polarisation": {"at 34° from c": 2.01, "at 8° from a": 2.79, "at 40° from b": 3.26}, "birefringence_at_long_wavelengths": 0.077, "birefringence_at_589_nm": 1.255, "abbe_number": null, "onset_of_direct_absorption_at_1_per_μm_eV": 1.41, "onset_above_band_gap_eV": 0.27, "onset_of_direct_absorption_at_10_per_μm_eV": 1.51, "direct_absorption_at_589_nm_per_μm": 20, "efficiency_of_an_ideal_solar_cell_0.5_μm_thick_by_direct_absorption_percent": 26.4}, "structure": {"cell": {"a": 5.603, "b": 6.922, "c": 8.972, "alpha": 74.31, "beta": 71.9, "gamma": 89.58}, "sites": [["Sr", "1a", 0, 0, 0], ["Sr", "1a", 0.19, 0.7935, 0.6219], ["Sr", "1a", 0.4032, 0.6024, 0.2022], ["Sr", "1a", 0.6022, 0.3908, 0.8129], ["Sr", "1a", 0.7939, 0.1873, 0.4192], ["Fe", "1a", 0.5899, 0.8951, 0.8144], ["Mo", "1a", 0.0015, 0.4961, 0.0117], ["Mo", "1a", 0.2027, 0.2918, 0.6107], ["Mo", "1a", 0.396, 0.0948, 0.2111], ["Mo", "1a", 0.7965, 0.6952, 0.4115], ["O", "1a", 0.036, 0.5153, 0.4967], ["O", "1a", 0.0566, 0.9212, 0.2913], ["O", "1a", 0.0997, 0.3932, 0.8131], ["O", "1a", 0.2396, 0.3201, 0.0999], ["O", "1a", 0.2868, 0.7053, 0.9079], ["O", "1a", 0.2962, 0.1875, 0.4095], ["O", "1a", 0.3874, 0.0833, 0.7116], ["O", "1a", 0.5078, 0.9941, 0.0142], ["O", "1a", 0.5267, 0.4704, 0.5243], ["O", "1a", 0.5359, 0.8559, 0.3347], ["O", "1a", 0.7091, 0.7894, 0.6007], ["O", "1a", 0.7291, 0.2757, 0.1258], ["O", "1a", 0.7835, 0.6814, 0.9151], ["O", "1a", 0.8887, 0.6008, 0.2192], ["O", "1a", 0.8913, 0.1029, 0.7037]], "relaxed_in": "r²SCAN+U (U = 2.5 eV on Fe and 2.7 eV on Mo)", "starting_structure": "a calculated one from the Materials Project"}, "ground_state": {"method": "r²SCAN+U", "program": "dft", "energy_above_hull_meV_per_atom": 14, "magnetic_order": "antiferromagnetic"}, "notes_on_the_results": {"notes": ["Every transition is moved up by 0.20 eV, which makes the least direct gap 1.20 eV, as in HSE06. The band gap in HSE06 is 1.14 eV, and without phonons nothing is absorbed between the two. The calculated cell, of 50 atoms, is nearly 10 copies of a smaller one, whose bands it folds together, so the least direct gap here may be an indirect gap of that smaller cell.", "The transition across r²SCAN+U's least direct gap is forbidden or nearly so: its Kane energy 2|p|²/m is under 0.01 eV. The first transition at that point whose mean Kane energy is 1 eV or more lies 3.01 eV higher.", "Some polarisation reaches 1 per μm at 1.31 eV, and at 1.44 eV all of them do, a spread of 0.13 eV. The first polarisation lies at 23° from c and the last at 30° from a, 82° apart. In between, the strongest absorption falls back to 1.0 per μm, at 1.37 eV.", "Up to 8 eV, the mean ε₂, smoothed by 0.1 eV, has peaks of 9.1 at 1.6 eV and 4.1 at 6.3 eV.", "Light of 589 nm lies above the direct gap, so the index there is the real part of a complex one, which we haven't tested and which can change fast with the wavelength. The mean index doesn't rise from 656 nm to 486, where it is 2.36 and 1.77, so it has no Abbe number.", "Sunlight (AM1.5G) offers 42.7 mA/cm² above the band gap of 1.14 eV, of which a film 500 nm thick on a mirror, with no reflection at its front, absorbs 33.9 by direct transitions. With only the radiative loss of a perfect absorber with that gap, a film's efficiency would be 26.4%.", "HSE06 can hold up moments and open a false gap in a compound of a 4d or 5d metal that is really a metal, as many ruthenates and molybdates are.", "The remaining notes are on the crystal's structure and ground state.", "The crystal's relaxation began in space group C2/m with 25 atoms in the primitive cell, and didn't keep that symmetry."]}, "run_times": {"this_property": ["HSE06 single point with band energies (50 atoms, 18 k-points, bands at 10 k-points, spin-polarised): 5.6 min on 32 vCPUs (AMD EPYC).", "PBEsol+U single point, 2 runs (50 atoms, 8 k-points, spin-polarised): 21 to 25 s each on 16 vCPUs (AMD EPYC).", "PBEsol+U search for the lowest filling of the orbitals (50 atoms, 8 k-points, spin-polarised, light settings): 3.1 min on 16 vCPUs (AMD EPYC).", "HSE06 single point with band energies (50 atoms, 18 k-points, bands at 10 k-points, spin-polarised): 34 min on 32 vCPUs (AMD EPYC).", "r²SCAN+U single point with independent-particle optics, 2 runs (50 atoms, 72 k-points, spin-polarised): 18 min (1 k-point for the optics, 163 empty bands) and 3.8 h (240 empty bands, k·p interpolation between the k-points) on 16 vCPUs (AMD EPYC).", "Together these used 88 vCPU-hours."]}}